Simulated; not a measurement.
{"formula": "Ca6As2N", "space_group": "P2_1/c", "property": "Bader charges", "method": {"name": "r²SCAN+rVV10, with Bader's analysis of the density", "program": "our DFT code", "known_error": "In our tests on over 100 crystals, our DFT code's and VASP's mean charges of an element differed by 0.01 e in the median, and by about 0.3 e at most, in perchlorates, where our DFT code's match a calculation with all the electrons."}, "notes": ["A Bader charge is not an oxidation state: in a salt it's usually smaller, and in an alloy it also counts how the atoms share the space.", "Our own script averages the atoms' charges, and gives any maximum of the density on a bond between two like atoms of a non-metal or metalloid to those atoms.", "Electrons between the atoms, as in an electride, count as an atom's unless the density has a maximum there.", "The remaining notes are on the crystal's structure and ground state.", "r²SCAN+rVV10 can give a metal moments that are too large, or that the real one lacks, and can choose the wrong order."], "caution": "Some of these results are doubtful; see the notes after them.", "values": {"mean_charges_e": {"Ca": null, "As": -2.3, "N": -2.07}, "mean_basin_volumes_Å3": {"Ca": 17.5, "As": 46.4, "N": 20.9}, "electrons_outside_the_atoms_per_formula_unit": null}, "structure": {"cell": {"a": 6.586, "b": 7.704, "c": 11.216, "beta": 124.49}, "sites": [["Ca", "4e", 0.1318, 0.0335, 0.2448], ["Ca", "4e", 0.2084, 0.7137, 0.054], ["Ca", "4e", 0.3623, 0.1569, 0.0559], ["As", "4e", 0.2919, 0.1069, 0.7438], ["N", "2a", 0, 0, 0]], "relaxed_in": "r²SCAN+rVV10", "starting_structure": "a calculated one from the Alexandria database"}, "ground_state": {"method": "r²SCAN+rVV10", "program": "our DFT code", "energy_above_hull_meV_per_atom": 73, "magnetic_order": "ferromagnetic", "kind_of_order_is_decided_in_this_method": false}, "notes_on_the_results": {"notes": ["The density has maxima away from the nuclei, whose 0.85 electrons per formula unit belong to no atom.", "Some are so faint that a small change of the density could remove them. Ca has +1.25 e with them and about +1.11 without, so its charge is not settled.", "The basins leave out 7% of the cell, where the density is under 0.001 electrons per bohr³ or belongs to no atom.", "The remaining notes are on the crystal's structure and ground state.", "The magnetic order is undecided, since a rougher run with opposed spins, which are slight within the atomic spheres, ended near or below parallel spins and wasn't followed up.", "The ground state's bands, in r²SCAN+rVV10, touch or overlap only slightly, and that functional can close a real gap."]}, "run_times": {"this_property": ["Our DFT code, r²SCAN+rVV10 single point with Bader charges (18 atoms, 200 k-points, spin-polarised): 2.5 min on 16 vCPUs (Intel Xeon)."]}}